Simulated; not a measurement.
{"formula": "Fr2LiAcBr6", "space_group": "Fm-3m", "property": "refractive index and optical absorption", "method": {"name": "r²SCAN+rVV10 by independent particles, moved to HSE06's gap, without excitons, local fields, phonons or spin–orbit coupling", "program": "dft", "known_error": "In our tests on 54 crystals with direct gaps over 1.2 eV, it missed the refractive index measured below the gap by 3% on average, while Abbe numbers were about a quarter too high, and absorption near the edge was often only half the measured."}, "notes": ["The onsets rest on HSE06's gap, which is too narrow in such halides, and leave out excitons, which lower a real edge and so take back part of that error. In our tests on five, that gap lay from 1.5 eV under the measured edge of absorption to 0.3 above it.", "The remaining notes are on the crystal's structure and ground state.", "Nearly all the compounds of Fr from which the hull is built are copies of like elements' compounds, so a missing competing phase is likelier than usual.", "The gap of a halide in r²SCAN+rVV10 is typically 25 to 35% too narrow, by our tests."], "caution": "Some of these results are doubtful; see the notes after them.", "values": {"refractive_index_at_long_wavelengths": 1.79, "electronic_permittivity": 3.22, "refractive_index_at_589_nm": 1.83, "abbe_number": 34, "onset_of_direct_absorption_at_1_per_μm_eV": 5.65, "onset_above_band_gap_eV": 0.28, "onset_of_direct_absorption_at_10_per_μm_eV": 6.02, "direct_absorption_at_589_nm_per_μm": 0, "efficiency_of_an_ideal_solar_cell_0.5_μm_thick_by_direct_absorption_percent": 0.0}, "structure": {"cell": {"a": 11.39}, "sites": [["Fr", "8c", 0.25, 0.25, 0.25], ["Li", "4a", 0, 0, 0], ["Ac", "4b", 0.5, 0.5, 0.5], ["Br", "24e", 0.2374, 0, 0]], "relaxed_in": "r²SCAN+rVV10", "starting_structure": "a guess, made by putting other elements into another crystal's structure, with its cell estimated from like compounds, by learned potentials and a fit to DFT's volumes"}, "ground_state": {"method": "r²SCAN+rVV10", "program": "dft", "energy_above_hull_meV_per_atom": 26, "magnetic_order": "none"}, "notes_on_the_results": {"notes": ["Every transition is moved up by 0.54 eV, which makes the least direct gap 5.36 eV, as in HSE06. That is also its band gap.", "The transition across r²SCAN+rVV10's least direct gap, at Γ, is forbidden or nearly so: its Kane energy 2|p|²/m is under 0.01 eV. The first transition at that point whose mean Kane energy is 1 eV or more lies 0.27 eV higher.", "Up to 12 eV, the mean ε₂, smoothed by 0.1 eV, has peaks of 4.6 at 6.4 eV and 5.6 at 8.4 eV.", "Spin–orbit coupling, which is left out, narrows the least direct gap by 0.10 eV, and may move the onsets by as much."]}, "run_times": {"this_property": ["HSE06 single point with band energies (10 atoms, 16 k-points, bands at 2 k-points): 19 s on 16 vCPUs (Intel Xeon).", "r²SCAN+rVV10 single point with independent-particle optics, 2 runs (10 atoms, 4×4×4 k-mesh): 56 s (1 k-point for the optics, 46 empty bands) and 3.3 min (75 empty bands, k·p interpolation between the k-points) on 4 vCPUs (Intel Xeon).", "Together these used 22 vCPU-minutes."]}}